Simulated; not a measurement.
{"formula": "SrIr3Al2", "space_group": "P6/mmm", "property": "orbital make-up of the electronic states", "method": {"name": "r²SCAN, with Löwdin's projections of the states", "program": "our DFT code", "known_error": "In our tests on 61 crystals, our DFT code and VASP agreed within 0.05 eV on a centre and 1 point on a share nine times in ten, but another choice of orbitals often changes a share by 10 to 60% of itself, and typically moves a centre by 0.1 eV, or by 0.3 for an early metal's d and 0.7 for a metal's p."}, "notes": ["Our DFT code projects the states on free atoms' orbitals, made orthogonal by Löwdin's method, and our own script averages over energy, so counts and shares are approximate.", "A shell's centre is the mean energy of the middle 80% of its filled states, over all its element's atoms, and its marks are the means around their 10% and 90% points. Its count includes its share of the bonds, so a formally empty shell has one too.", "Energies are from the Fermi level, and states are counted down to −12 eV, or −17 for Al 3p. A shell may have gaps between its marks, so its centre is a mean and needn't be a level. Weight in a distant band can pull a mark far out, and the centre too.", "Densities of states are of both spins, and are converged to about 5%, except beside narrow peaks and in dips. Those at the Fermi level are averaged over about 0.1 eV, so beside a steep edge they take in its tail.", "The rest of the states lies in shells that aren't named, such as most elements' outer s, or in no orbital, as between the atoms. Most metals' empty p shells aren't projected on, so their neighbours' counts and shares take in part of that weight.", "The empty d shell of Sr is projected on for the shares, and not for the counts.", "The d shell of Sr is wide enough to take in part of the neighbours' states, so its weight at the Fermi level can be too high.", "These states are calculated without spin–orbit coupling, which would split Ir 5d."], "structure": {"cell": {"a": 5.648, "c": 3.826}, "sites": [["Sr", "1a", 0, 0, 0], ["Ir", "3g", 0.5, 0, 0.5], ["Al", "2c", "1/3", "2/3", 0]], "relaxed_in": "r²SCAN", "starting_structure": "a calculated one from the Alexandria database"}, "values": {"filled_shells": {"Ir 5d": {"electrons_per_atom": 8.3, "centre_eV": -2.53, "lower_mark_eV": -5.0, "upper_mark_eV": -0.7}, "Al 3p": {"electrons_per_atom": 2.1, "centre_eV": -3.75, "lower_mark_eV": -6.8, "upper_mark_eV": -1.1}}, "states_at_the_fermi_level_per_eV_per_atom": 0.54, "mean_states_per_eV_per_atom_in_ranges_from_the_fermi_level": {"−1.5 to 0 eV": 0.93, "−0.3 to 0 eV": 0.48, "0 to 0.3 eV": 0.51, "0 to 1.5 eV": 0.38}, "shares_at_the_fermi_level_percent": {"Ir 5d": 61, "Al 3p": 18, "Sr 4d": 8, "the rest": 12}, "states_at_the_fermi_level_per_eV_per_atom_of_its_element": {"Sr 4d": 0.27, "Ir 5d": 0.66, "Al 3p": 0.3}}, "ground_state": {"method": "r²SCAN", "program": "our DFT code", "energy_above_hull_meV_per_atom": 106, "magnetic_order": "none"}, "notes_on_the_results": {"notes": ["Within 1.5 eV of the Fermi level the density of states, per eV and atom and averaged over about 0.1 eV, is highest (1.26) at −0.95 eV. Within 1.5 eV of the Fermi level it is lowest (0.24) at the upper end of that range."]}, "run_times": {"this_property": ["Our DFT code, r²SCAN single point with density of states, 2 runs (6 atoms, 441 k-points, 3,332-point k-mesh for the density of states): 33 to 34 s each on 4 vCPUs (Intel Xeon).", "Of these, the runs added for the analysis of the shells (methods run: r²SCAN) used 2.3 vCPU-minutes.", "Of these, the runs added for the analysis of the Fermi level (methods run: r²SCAN) used 2.2 vCPU-minutes.", "A calculation may also rest on runs that weren't added for it."]}}